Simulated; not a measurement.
{"formula": "V4O7", "space_group": "P-1", "property": "electronic permittivity and Born charges", "method": {"name": "HSE06 perturbation theory, with the ions held, on the structure from r²SCAN+U (U = 1 eV on V), in its magnetic order", "program": "dft", "known_error": "In our tests of HSE06 on 15 magnetic insulators, beside four in which it gave no value or didn't finish, the electronic permittivity was typically 6% from the measured one, and no crystal's mean error was much over 10%, except in two compounds of Eu, whose values were 20 and 51% too high."}, "notes": ["The indices and the reflectance, at normal incidence, hold well below the gap and above the vibrations, and the polarisability is by Clausius and Mossotti's relation. A single permittivity is a mean over directions, and the single index and the reflectance follow from the mean electronic permittivity. The principal indices are listed lowest first, and the birefringence is their spread.", "Tensors have x along a and y in the plane of a and b, and a Born tensor is that of the atom at its site's listed position, with a row for each direction of the field. An element's sites are numbered in the structure's order.", "The structure's stability wasn't tested in HSE06.", "The remaining notes are on the crystal's structure and ground state.", "In our tests on oxides, the gap in r²SCAN with a U missed measured ones by 0.5 eV on average, and was about as often too wide as too narrow.", "r²SCAN+U can choose the wrong magnetic order, or give one to a crystal that really has none."], "caution": "Some of these results are doubtful; see the notes after them.", "values": {"electronic_permittivity": 6.64, "refractive_index": 2.58, "principal_refractive_indices": [2.429, 2.506, 2.783], "birefringence": 0.354, "reflectance_below_the_gap": 0.194, "electronic_polarisability_Å3_per_formula_unit": 17.4, "electronic_permittivity_tensor": [[6.81, 0.5, -0.59], [0.5, 6.76, -0.54], [-0.59, -0.54, 6.37]], "born_charges_e": [{"site": "V1", "mean": 3.67, "tensor": [[4.41, -0.04, -0.28], [0.21, 2.91, 0.23], [-0.1, 0.02, 3.69]]}, {"site": "V2", "mean": 4.83, "tensor": [[4.49, 0.49, -0.35], [0.04, 5.43, -0.65], [-0.26, -0.4, 4.57]]}, {"site": "V3", "mean": 4.08, "tensor": [[4.4, 0.08, 0.67], [0.39, 3.47, -0.42], [0.12, -0.41, 4.38]]}, {"site": "V4", "mean": 5.28, "tensor": [[5.28, -0.04, -1.28], [-0.04, 5.74, -0.39], [-1.15, -0.5, 4.83]]}, {"site": "O1", "mean": -2.46, "tensor": [[-2.39, 0.24, -0.48], [0.28, -2.04, -0.03], [-0.34, -0.12, -2.95]]}, {"site": "O2", "mean": -2.43, "tensor": [[-2.84, -0.77, 1.47], [-0.53, -2.55, 0.57], [1.28, 0.67, -1.91]]}, {"site": "O3", "mean": -2.57, "tensor": [[-2.35, -0.01, -0.67], [0.1, -2.84, -0.43], [-0.63, -0.3, -2.53]]}, {"site": "O4", "mean": -2.52, "tensor": [[-1.84, -0.46, -0.03], [-0.5, -2.8, -0.63], [-0.17, -0.4, -2.9]]}, {"site": "O5", "mean": -2.5, "tensor": [[-2.36, -0.82, 1.22], [-1.06, -3.04, 1.05], [1.31, 0.85, -2.12]]}, {"site": "O6", "mean": -2.59, "tensor": [[-3.26, 0.86, -1.18], [0.39, -1.77, -0.4], [-0.74, -0.38, -2.75]]}, {"site": "O7", "mean": -2.79, "tensor": [[-3.54, 0.47, 0.9], [0.71, -2.5, 1.09], [0.68, 0.98, -2.33]]}]}, "structure": {"cell": {"a": 5.553, "b": 6.854, "c": 6.966, "alpha": 63.31, "beta": 71.54, "gamma": 76.48}, "sites": [["V", "2i", 0.193, 0.0972, 0.2565], ["V", "2i", 0.1868, 0.102, 0.7542], ["V", "2i", 0.2754, 0.6319, 0.5925], ["V", "2i", 0.2776, 0.6259, 0.0893], ["O", "2i", 0.03, 0.1689, 0.0155], ["O", "2i", 0.0852, 0.4001, 0.2513], ["O", "2i", 0.1656, 0.7726, 0.302], ["O", "2i", 0.2008, 0.944, 0.5727], ["O", "2i", 0.3576, 0.3294, 0.5929], ["O", "2i", 0.4041, 0.525, 0.8496], ["O", "2i", 0.4528, 0.8902, 0.8708]], "relaxed_in": "r²SCAN+U (U = 1 eV on V)", "starting_structure": "a measured one from the Crystallography Open Database"}, "ground_state": {"method": "r²SCAN+U", "program": "dft", "energy_above_hull_meV_per_atom": 0, "magnetic_order": "ferromagnetic"}, "notes_on_the_results": {"notes": ["Where the gap without exact exchange is narrow or closed, as it is here, HSE06's electronic permittivity can be far off.", "The remaining notes are on the crystal's structure and ground state.", "Learned potentials relaxed some other structures of this formula and put them higher, and DFT didn't calculate them, so one may still be lower."]}, "run_times": {"this_property": ["HSE06 single point (22 atoms, 36 k-points, spin-polarised): 7.0 min on 16 vCPUs (AMD EPYC).", "HSE06 DFPT permittivity and Born charges with their ground state (22 atoms, 36 k-points, spin-polarised): 1.8 h on 16 vCPUs (Intel Xeon).", "Together these used 31 vCPU-hours."]}}